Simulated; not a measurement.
{"formula": "CdSn2F6·6H2O", "space_group": "P-1", "property": "orbital make-up of the electronic states", "method": {"name": "r²SCAN+rVV10, with Löwdin's projections of the states", "program": "our DFT code", "known_error": "In our tests on 61 crystals, our DFT code and VASP agreed within 0.05 eV on a centre and 1 point on a share nine times in ten, but another choice of orbitals often changes a share by 10 to 60% of itself, and typically moves a centre by 0.1 eV, or by 0.3 for an early metal's d and 0.7 for a metal's p."}, "notes": ["Our DFT code projects the states on free atoms' orbitals, made orthogonal by Löwdin's method, and our own script averages over energy, so counts and shares are approximate.", "A shell's centre is the mean energy of the middle 80% of its filled states, over all its element's atoms, and its marks are the means around their 10% and 90% points. Its count includes its share of the bonds, so a formally empty shell has one too.", "What a shell has below the lowest energy that is counted, as in the 2s bands of N, O and F, is left out, so its count can be short.", "In our tests against measurement (in arXiv:1505.05245 and arXiv:2007.11150), r²SCAN put the d states of Zn and Cd 1.6 to 3.2 eV too high.", "Energies are from the valence-band top, and states are counted down to −12 eV, or −17 for Cd 4d and Sn 5s. A shell may have gaps between its marks, so its centre is a mean and needn't be a level. Weight in a distant band can pull a mark far out, and the centre too.", "The shares of the highest filled and the lowest empty state are means over any states that are degenerate with them. Those within 0.3 eV can differ, since a flatter band nearby can outweigh that state.", "The rest of the states lies in shells that aren't named, such as most elements' outer s, or in no orbital, as between the atoms. Most metals' empty p shells aren't projected on, so their neighbours' counts and shares take in part of that weight.", "These states are calculated without spin–orbit coupling, which would split Sn 5p.", "The remaining notes are on the crystal's structure and ground state.", "In a crystal of molecules, the gap in r²SCAN+rVV10 was typically 35 to 45% narrower than by G₀W₀ in our tests."], "values": {"filled_shells": {"Cd 4d": {"electrons_per_atom": 10.0, "centre_eV": -6.22, "lower_mark_eV": -7.0, "upper_mark_eV": -4.0}, "Sn 5s": {"electrons_per_atom": 1.7, "centre_eV": -2.73, "lower_mark_eV": -6.8, "upper_mark_eV": -0.1}, "Sn 5p": {"electrons_per_atom": 0.9, "centre_eV": -2.77, "lower_mark_eV": -4.9, "upper_mark_eV": -0.2}, "O 2p": {"electrons_per_atom": 5.1, "centre_eV": -4.29, "lower_mark_eV": -7.9, "upper_mark_eV": -1.6}, "H 1s": {"electrons_per_atom": 0.3, "centre_eV": -7.43, "lower_mark_eV": -8.1, "upper_mark_eV": -4.6}, "F 2p": {"electrons_per_atom": 5.6, "centre_eV": -3.53, "lower_mark_eV": -5.8, "upper_mark_eV": -2.5}}, "shares_within_0.3_eV_of_the_valence_band_top_percent": {"Sn 5s": 50, "F 2p": 22, "Sn 5p": 13, "O 2p": 12, "H 1s": 1, "the rest": 1}, "shares_within_0.3_eV_of_the_conduction_band_bottom_percent": {"Sn 5p": 48, "H 1s": 12, "F 2p": 5, "O 2p": 3, "the rest": 31}, "shares_of_the_highest_filled_state_percent": {"Sn 5s": 51, "F 2p": 22, "Sn 5p": 13, "O 2p": 12, "H 1s": 1, "Cd 4d": 1, "the rest": 1}, "shares_of_the_lowest_empty_state_percent": {"Sn 5p": 43, "H 1s": 13, "F 2p": 5, "O 2p": 2, "the rest": 37}}, "structure": {"cell": {"a": 6.562, "b": 7.064, "c": 7.031, "alpha": 78.27, "beta": 80.32, "gamma": 69.72}, "sites": [["Cd", "1a", 0, 0, 0], ["Sn", "2i", 0.3437, 0.3284, 0.3815], ["O", "2i", 0.1855, 0.8295, 0.2629], ["O", "2i", 0.2208, 0.7404, 0.8233], ["O", "2i", 0.2242, 0.1859, 0.8744], ["H", "2i", 0.0933, 0.7938, 0.3803], ["H", "2i", 0.1297, 0.7149, 0.7399], ["H", "2i", 0.2578, 0.264, 0.9586], ["H", "2i", 0.2583, 0.6181, 0.9243], ["H", "2i", 0.2671, 0.9076, 0.2988], ["H", "2i", 0.3632, 0.0994, 0.8163], ["F", "2i", 0.0301, 0.3004, 0.4165], ["F", "2i", 0.2993, 0.4131, 0.0884], ["F", "2i", 0.4298, 0.0341, 0.3157]], "relaxed_in": "r²SCAN+rVV10", "starting_structure": "a calculated one from the Materials Project"}, "ground_state": {"method": "r²SCAN+rVV10", "program": "our DFT code", "energy_above_hull_meV_per_atom": 0, "magnetic_order": "none"}, "run_times": {"this_property": ["Our DFT code, r²SCAN+rVV10 single point with density of states (27 atoms, 4×4×4 k-mesh, 648-point k-mesh for the density of states): 36 s on 16 vCPUs (AMD EPYC)."]}}